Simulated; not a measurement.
{"material": "amorphous SiO₂/largely crystalline HfO₂ with an oxide layer of 75% Na and 25% In", "family": "dipole layers between amorphous silica and largely crystalline hafnia", "design": {"dopant": "In", "codopant": "Na", "share": 75}, "added_cations_1e14_per_cm2": {"In": 1.81, "Na": 5.44}, "method": "Learned potentials made this structure. NEP89 quenched the two films, and PET-MAD relaxed them, and then, with every mass set to 25 u, melted the middle of the stack at 5000 K, held it at 3200 K for 4.5 ps, cooled it to 1400 K in 9 ps and then to 100 K, and relaxed it. r²SCAN at 500 eV (PAW, Γ point, dipole correction) then relaxed it for up to 12 steps, towards 0.12 eV/Å. Atoms tagged 0 stayed where the potentials put them, and those tagged 2 moved as one body. The undoped stacks' and crystalline oxides' values were calculated beforehand in the DFT code, with the same PAW files. A threshold shift is the vacuum step of a blank, which is the same stack with a layer of HfO₂, less this stack's.", "check_against_measurements": "This method missed its check: for six elements, differences between mean shifts were 0.32 V off, where 0.25 was allowed and predicting no change gives 0.44. That supports a large change's direction, and not its size. The other quantities are unchecked. No measured shift was compared for In. No measured shift was compared for Na.", "limits": "There is no silicon channel, gate metal or fixed charge, and the layer was put at the interface by hand. The potentials have no explicit long-range electrostatics. PET-MAD's energies favour large dipoles more than r²SCAN's do, so it probably exaggerates differences between layers. The slab's free faces can set its gap. The melt's height is fixed by an assumed volume for each oxide, which the added thickness mostly repeats.", "note": "This is one small glass. Its step scatters from glass to glass by 0.6 to 1.2 V, depending on the layer, so only the mean of many is a prediction. A state's shares are as the DFT code divides it among the atoms, and another division would give other shares.", "zero_of_the_shifts": "The blank only adds HfO₂ to HfO₂, which should shift nothing, yet its vacuum step lies 0.26 ± 0.05 V from that of the stack with no layer, for an unknown cause. So the zero of these shifts is unsure by about that much, and those from the blank were mostly more negative than the measured ones.", "threshold_shift_of_all_cells_V": {"mean": -1.382, "standard_error": 0.087, "cells": 126, "mean_from_the_stack_with_no_layer": -1.115}, "r2SCAN": {"vacuum_step_hafnia_less_silica_eV": -0.901, "slab_gap_eV": 3.382, "highest_filled_state_shares": {"Si": 0.07, "O": 0.93, "Hf": 0.0, "Na": 0.0, "In": 0.0}, "lowest_empty_state_shares": {"Si": 0.04, "O": 0.53, "Hf": 0.07, "Na": 0.05, "In": 0.3}, "threshold_shift_V": -0.877, "largest_force_left_eV_per_angstrom": 0.116, "dopants": {"In": {"effective_coordination_number": 4.84, "oxygen_bond_angstrom": 2.103, "share_of_its_oxygens_on_Si": 0.1, "share_of_its_oxygens_on_Hf": 0.9}, "Na": {"effective_coordination_number": 4.56, "oxygen_bond_angstrom": 2.44, "share_of_its_oxygens_on_Si": 0.52, "share_of_its_oxygens_on_Hf": 0.52}}, "Si_O_Si_bridges": 45, "oxygens_on_one_Si": 6, "O_O_bonds": 0}, "structure_from_the_learned_potentials": {"cell_angstrom": [10.5, 10.5, 28.0], "elements": "Si O O Si O O O O O O O O O O Si O O O O Si O Si O Si O O O Si O O Si O Si Si O O O O O Si O O Si Si Si Si Si O O O O O O Si Si O O O Si Si Si Si O O O O O O Si Si O O O O O Hf O O Hf Hf O O O Hf Hf O Hf O Hf O O Hf O O O O O O O O O O Hf Hf O Hf O Hf Hf Hf O O Hf O O O O O O O O Hf O O O O O O Hf O O Hf O Hf Hf O Hf O Hf Hf Hf O O O Na O In O Na O Na Na Na Na O In O O", "tags": "01100000110010110111111101010010011001101110101111100110110000110000011012222112121222122211122222122121112111112111221112112121122211112221212211111111111111", "positions_angstrom": [[5.218, 5.362, 7.826], [1.389, 6.02, 11.406], [8.336, 3.828, 9.128], [4.324, 3.213, 5.937], [1.137, 1.319, 5.753], [6.629, 0.207, 5.955], [0.399, 10.289, 7.907], [4.559, 6.758, 7.267], [2.017, 3.355, 10.332], [2.333, 3.82, 12.856], [2.836, 3.386, 5.295], [2.194, 7.564, 6.483], [1.035, 8.284, 9.677], [7.838, 1.337, 8.072], [0.983, 3.357, 9.024], [10.252, 8.134, 11.917], [4.456, 1.588, 6.066], [9.251, 9.439, 9.786], [5.818, 6.616, 11.687], [8.466, 1.477, 12.189], [5.527, 5.501, 9.354], [4.579, 9.651, 9.238], [3.775, 10.393, 10.469], [6.371, 3.384, 12.89], [0.028, 6.51, 5.334], [9.047, 10.453, 12.285], [10.154, 7.907, 7.488], [1.141, 7.638, 11.192], [5.563, 3.87, 5.061], [4.366, 4.037, 7.359], [2.269, 4.635, 11.436], [4.326, 9.26, 6.114], [7.028, 4.199, 5.763], [9.238, 5.234, 8.975], [3.694, 5.398, 14.544], [3.38, 8.829, 8.479], [7.637, 2.713, 5.971], [5.686, 8.667, 9.873], [3.004, 0.312, 12.933], [1.472, 2.885, 6.031], [3.777, 5.078, 11.135], [7.572, 8.492, 11.726], [6.034, 8.187, 11.408], [0.607, 7.782, 6.164], [3.502, 3.91, 14.095], [0.201, 0.11, 6.286], [9.025, 9.087, 11.384], [4.845, 3.15, 13.426], [9.452, 2.445, 13.0], [6.953, 1.829, 12.793], [4.978, 9.007, 12.344], [1.792, 2.91, 7.623], [9.182, 0.542, 5.974], [5.353, 5.287, 10.917], [8.665, 2.262, 9.183], [9.522, 5.233, 7.384], [6.138, 3.955, 11.371], [10.345, 2.163, 9.115], [10.381, 8.952, 8.72], [7.81, 1.194, 6.471], [5.103, 0.162, 6.507], [3.623, 8.076, 7.053], [0.321, 4.765, 9.3], [8.248, 1.673, 10.603], [5.194, 0.178, 8.115], [0.514, 9.245, 5.45], [6.644, 5.122, 7.058], [0.252, 3.848, 5.558], [9.777, 5.136, 5.797], [3.492, 9.638, 12.026], [8.799, 6.491, 9.759], [8.309, 4.967, 5.075], [0.056, 2.69, 15.7], [5.443, 8.449, 21.114], [5.444, 5.73, 20.93], [1.946, 6.984, 22.512], [1.945, 5.731, 20.93], [7.415, 1.719, 18.725], [8.97, 5.848, 18.755], [5.441, 1.729, 22.503], [7.154, 9.727, 19.258], [3.691, 0.436, 22.868], [2.235, 2.304, 18.009], [7.192, 9.567, 21.4], [0.193, 4.322, 21.418], [1.94, 3.204, 21.121], [3.701, 8.576, 17.705], [7.189, 2.876, 22.938], [8.94, 1.729, 22.506], [8.942, 3.207, 21.125], [10.398, 1.68, 18.56], [7.029, 3.322, 17.53], [9.835, 5.298, 14.548], [7.192, 8.131, 22.934], [1.936, 0.481, 20.917], [8.947, 5.735, 20.936], [8.939, 0.482, 20.917], [1.945, 8.451, 21.114], [0.211, 7.054, 18.88], [0.19, 2.876, 22.939], [5.441, 0.478, 20.916], [5.559, 4.713, 17.146], [3.692, 4.319, 21.41], [1.745, 0.596, 18.797], [0.236, 4.56, 19.293], [5.423, 5.973, 18.787], [3.694, 8.133, 22.933], [1.975, 6.003, 18.808], [9.025, 3.507, 14.673], [0.414, 3.352, 17.51], [7.2, 7.04, 18.835], [5.196, 2.142, 17.6], [5.443, 6.983, 22.513], [7.147, 4.564, 19.284], [2.143, 7.381, 17.216], [5.488, 9.834, 17.195], [7.189, 0.434, 22.873], [3.696, 5.688, 22.885], [3.705, 10.12, 19.191], [3.712, 7.261, 19.214], [0.24, 8.146, 15.355], [3.694, 9.567, 21.396], [8.957, 4.286, 17.381], [3.715, 4.657, 19.202], [7.194, 5.688, 22.89], [1.932, 9.865, 17.255], [8.944, 8.454, 21.122], [0.176, 9.741, 19.271], [8.916, 0.358, 18.817], [5.443, 3.203, 21.119], [0.201, 5.688, 22.893], [1.939, 1.729, 22.505], [1.835, 4.786, 17.176], [5.616, 0.578, 18.759], [7.17, 8.355, 17.24], [8.906, 9.665, 17.226], [0.194, 9.569, 21.398], [0.188, 0.434, 22.874], [8.946, 6.986, 22.518], [0.244, 8.432, 17.287], [7.192, 4.321, 21.415], [7.226, 7.883, 15.296], [3.69, 2.877, 22.934], [0.198, 8.132, 22.932], [1.654, 6.193, 15.182], [8.984, 7.096, 17.115], [9.045, 7.095, 14.893], [7.551, 2.608, 15.782], [1.55, 1.323, 14.474], [2.452, 8.391, 11.806], [1.809, 0.585, 9.445], [5.509, 1.345, 15.177], [3.794, 2.037, 11.692], [5.681, 6.159, 15.076], [3.173, 2.855, 15.277], [3.677, 3.593, 17.195], [7.264, 4.358, 13.759], [5.246, 7.346, 17.186]]}, "structure_after_r2SCAN": {"cell_angstrom": [10.5, 10.5, 28.0], "elements": "Si O O Si O O O O O O O O O O Si O O O O Si O Si O Si O O O Si O O Si O Si Si O O O O O Si O O Si Si Si Si Si O O O O O O Si Si O O O Si Si Si Si O O O O O O Si Si O O O O O Hf O O Hf Hf O O O Hf Hf O Hf O Hf O O Hf O O O O O O O O O O Hf Hf O Hf O Hf Hf Hf O O Hf O O O O O O O O Hf O O O O O O Hf O O Hf O Hf Hf O Hf O Hf Hf Hf O O O Na O In O Na O Na Na Na Na O In O O", "tags": "01100000110010110111111101010010011001101110101111100110110000110000011012222112121222122211122222122121112111112111221112112121122211112221212211111111111111", "positions_angstrom": [[5.218, 5.362, 7.826], [1.406, 6.011, 11.381], [8.345, 3.835, 9.136], [4.324, 3.213, 5.937], [1.137, 1.319, 5.753], [6.629, 0.207, 5.955], [0.399, 10.289, 7.907], [4.559, 6.758, 7.267], [1.987, 3.3, 10.33], [2.292, 3.782, 12.822], [2.836, 3.386, 5.295], [2.194, 7.564, 6.483], [1.038, 8.31, 9.689], [7.838, 1.337, 8.072], [0.98, 3.324, 9.009], [10.242, 8.113, 11.91], [4.456, 1.588, 6.066], [9.256, 9.44, 9.789], [5.71, 6.629, 11.687], [8.42, 1.445, 12.165], [5.534, 5.505, 9.351], [4.548, 9.672, 9.233], [3.734, 10.397, 10.466], [6.354, 3.364, 12.882], [0.028, 6.51, 5.334], [8.987, 10.416, 12.266], [10.154, 7.907, 7.488], [1.14, 7.627, 11.191], [5.563, 3.87, 5.061], [4.366, 4.037, 7.359], [2.248, 4.597, 11.41], [4.326, 9.26, 6.114], [7.028, 4.199, 5.763], [9.26, 5.231, 8.979], [3.655, 5.299, 14.528], [3.38, 8.829, 8.479], [7.637, 2.713, 5.971], [5.658, 8.691, 9.881], [2.976, 0.321, 12.908], [1.472, 2.885, 6.031], [3.766, 4.988, 11.08], [7.555, 8.42, 11.696], [5.998, 8.189, 11.405], [0.607, 7.782, 6.164], [3.461, 3.823, 14.045], [0.201, 0.11, 6.286], [8.999, 9.045, 11.372], [4.81, 3.116, 13.347], [9.415, 2.426, 12.937], [6.911, 1.804, 12.754], [4.973, 9.04, 12.352], [1.792, 2.91, 7.623], [9.182, 0.542, 5.974], [5.336, 5.276, 10.907], [8.65, 2.264, 9.18], [9.522, 5.233, 7.384], [6.173, 3.984, 11.374], [10.326, 2.147, 9.123], [10.381, 8.952, 8.72], [7.81, 1.194, 6.471], [5.103, 0.162, 6.507], [3.623, 8.076, 7.053], [0.336, 4.743, 9.284], [8.216, 1.649, 10.582], [5.194, 0.178, 8.115], [0.514, 9.245, 5.45], [6.644, 5.122, 7.058], [0.252, 3.848, 5.558], [9.777, 5.136, 5.797], [3.483, 9.642, 12.015], [8.852, 6.5, 9.759], [8.309, 4.967, 5.075], [0.038, 2.539, 15.599], [5.402, 8.311, 20.964], [5.404, 5.592, 20.78], [1.906, 6.846, 22.362], [1.905, 5.593, 20.78], [7.377, 1.569, 18.572], [8.927, 5.711, 18.59], [5.4, 1.591, 22.353], [7.115, 9.582, 19.107], [3.65, 0.298, 22.718], [2.203, 2.17, 17.898], [7.151, 9.429, 21.25], [0.153, 4.184, 21.268], [1.9, 3.066, 20.971], [3.663, 8.434, 17.547], [7.149, 2.738, 22.787], [8.899, 1.591, 22.356], [8.902, 3.069, 20.975], [10.362, 1.53, 18.42], [6.983, 3.173, 17.397], [9.851, 5.201, 14.47], [7.151, 7.993, 22.784], [1.896, 0.342, 20.767], [8.906, 5.597, 20.786], [8.899, 0.344, 20.767], [1.904, 8.313, 20.964], [0.16, 6.918, 18.734], [0.15, 2.738, 22.789], [5.4, 0.34, 20.766], [5.53, 4.583, 17.013], [3.652, 4.181, 21.26], [1.708, 0.451, 18.649], [0.182, 4.423, 19.147], [5.397, 5.848, 18.641], [3.654, 7.994, 22.782], [1.928, 5.883, 18.666], [9.008, 3.429, 14.655], [0.384, 3.206, 17.406], [7.172, 6.906, 18.675], [5.146, 2.015, 17.495], [5.403, 6.845, 22.363], [7.122, 4.428, 19.133], [2.09, 7.256, 17.079], [5.464, 9.72, 17.028], [7.149, 0.296, 22.723], [3.656, 5.549, 22.735], [3.665, 9.968, 19.034], [3.673, 7.127, 19.06], [0.206, 8.065, 15.205], [3.653, 9.429, 21.246], [8.919, 4.149, 17.193], [3.677, 4.521, 19.061], [7.153, 5.55, 22.74], [1.887, 9.755, 17.083], [8.903, 8.316, 20.972], [0.139, 9.594, 19.113], [8.875, 0.214, 18.673], [5.403, 3.065, 20.968], [0.16, 5.55, 22.743], [1.899, 1.591, 22.354], [1.791, 4.654, 17.047], [5.58, 0.433, 18.614], [7.131, 8.235, 17.083], [8.863, 9.539, 17.073], [0.154, 9.431, 21.248], [0.148, 0.296, 22.723], [8.905, 6.848, 22.368], [0.204, 8.31, 17.141], [7.152, 4.183, 21.265], [7.195, 7.775, 15.143], [3.65, 2.739, 22.784], [0.157, 7.994, 22.782], [1.582, 6.067, 15.06], [8.95, 6.962, 16.955], [9.021, 7.003, 14.734], [7.502, 2.44, 15.666], [1.546, 1.147, 14.532], [2.446, 8.388, 11.807], [1.446, 0.507, 9.954], [5.402, 1.204, 15.09], [3.82, 2.03, 11.592], [5.676, 6.026, 14.971], [3.156, 2.718, 15.184], [3.64, 3.474, 17.089], [7.217, 4.328, 13.796], [5.214, 7.22, 17.044]]}, "run_times": ["melt and quench of 2 cells with the learned potential PET-MAD, 64 runs (158 atoms): 2,750 to 7,012 s each on 4 vCPUs (AMD EPYC, Intel Xeon).", "r²SCAN relaxation, 126 runs (158 atoms): 117 to 786 s each on 16 vCPUs (AMD EPYC, Intel Xeon).", "HSE06 single point, 4 runs (158 atoms): 365 to 646 s each on 16 vCPUs (AMD EPYC)."]}